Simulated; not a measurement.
{"about": "The threshold displacement energy is the least kinetic energy that one atom of a crystal has to be given for a defect to be left behind. It decides which ions and electrons damage the crystal in plasma etching, ion implantation and electron microscopy, and it depends strongly on the direction of the kick.", "case": "Ga, bonded to 4 P, in GaP (zinc blende structure), kicked in one direction (random direction 5, along [0.27 −0.77 1], 48° from pointing at a bonded neighbour)", "series": ["Displacing Ga, bonded to 4 P, in GaP (zinc blende structure), as the kick's direction (indexed in cubic axes) changes", "Displacing an atom A, bonded to 4 X, in crystals AX of the zinc blende structure, with the kick's direction fixed (random direction 5, along [0.27 −0.77 1], 48° from pointing at a bonded neighbour), as the crystal changes"], "method": "Born–Oppenheimer molecular dynamics in r²SCAN, in VASP (plane waves to 300 eV, the PAW files Ga, P, one mean-value k-point, no spin, and Gaussian smearing of 0.1 eV), in a cell of 144 atoms at the lattice constants of r²SCAN. One atom of the relaxed crystal is given the kick, and our own velocity Verlet integrator moves the atoms on VASP's forces. Friction on the half of the atoms that lie farthest from the kick stands in for the rest of the crystal. A trajectory ends once every atom is back on a site of its own element, though not necessarily its first one, or once the damage has stopped changing. What is left is then relaxed, and counts as damage if an atom is still out of place and the cell lies over 0.5 eV above the perfect one. The kick is raised in strides of 20%, or more while no atom gets far, and the first stride that leaves damage is halved. Where an atom first went over 1.8 bonds and came back, at under two thirds of the threshold, the kicks 9.5% on either side are tried too.", "limits": "The nuclei are classical and start at rest, with no thermal or zero-point motion, which would blur the threshold. The electrons stay in their lowest state without spin, so excited states and doping play no part. The cell as a whole is neutral, though a vacancy and an interstitial in it can take opposite charges. Damage counts as lasting if it's still there at the end, however small the barrier to its healing, so much of it may not survive at room temperature. A stronger kick doesn't always leave more damage, and a narrow window of damage can be missed between the kicks that were tried, or below them.", "tests_of_the_method": "The cell's size, the friction and the rules for ending a trajectory were tested without DFT, on 180 thresholds in eight classical models of Si, diamond, SiC, GaN, CdTe, quartz and MgO, against longer runs in cells of about 4,000 atoms with no friction, and with the damage relaxed in both. Of the thresholds for any damage, 60% were the same and 86% within 20%, but 8% differed by over a factor of 1.5, and those for a vacancy and an interstitial did about as well. In the same models a search in steps of 9.5% found a lower window of damage in a tenth of the cases, a median 30% lower. The PAW files' errors at short range are from two free atoms' energy in r²SCAN, in VASP at 400 eV, less that with all electrons, in PySCF. Of 24 relaxed vacancy–interstitial pairs that were drawn at random (in Al2O3, AlN, GaAs, Ge, MgO, Si3N4, SiC, SiGe, SiO2), and run for 0.5 ps at about 250 K, 24 lasted. ", "lab_check": "In tetrahedral semiconductors this method passed its check against measurements. It sets r²SCAN's least threshold for a vacancy and an interstitial, over 10 to 16 directions, against one study's least threshold for each atom, as measured by irradiation with electrons: Si in Si, 10.4 against 12.9 eV (−19%, Loferski and Rappaport, Phys. Rev. 111, 432 (1958)); Ge in Ge, 9.52 against 14.5 eV (−34%, Loferski and Rappaport, Phys. Rev. 111, 432 (1958)); C in diamond, 31.1 against 35 eV (−11%, Phys. Rev. B 14, 3690 (1976)); C in SiC (3C), 18 against 21 eV (−14%, Limoge, C. R. Physique 9, 370 (2008)); As in GaAs, 10.4 against 10 eV (+4%, Barry et al., IEEE Trans. Nucl. Sci. 37, 1726 (1990)); P in InP, 10.4 against 8 eV (+30%, Massarani and Bourgoin, Phys. Rev. B 34, 2470 (1986)); Ga in GaN, 23.7 against 19 eV (+25%, IEEE Trans. Nucl. Sci. (2002)). The median error is 19%, against a pass mark of 25%. Of the 13 pairs whose measured values differ by a factor of 1.5 or more, 11 are in the right order, against a mark of 80%, and the error in their log ratios is 32% of those ratios' size, against a mark of 50%. Our rule for an empty site was changed after InP's first results had been seen. That is 7 of the 14 atoms that were planned, and the rest were left out for their cost and their little use in chips. Indium in InP wasn't among them, as its two measurements disagree (3 to 4 eV, and 6.7), but our 10.4 eV is at least 55% over both, and with 6.7 the pairs' order would just miss its mark. Our damage may be among any element and has to last only a picosecond or less, whereas a measurement is put down to one element, and sees only defects that last far longer.", "crystal_in_r²SCAN": {"name": "GaP (zinc blende structure)", "axes_in_which_directions_are_indexed_Å": {"a": [5.467, 0.0, 0.0], "b": [0.0, 5.467, 0.0], "c": [0.0, 0.0, 5.467]}, "volume_per_atom_Å³": 20.42, "masses_Da": {"Ga": 69.72, "P": 30.97}, "shortest_distance_between_the_supercell's_images_Å": 15.9, "the_struck_atom's_bonds_Å": {"P": [2.37, 2.37, 2.37, 2.37]}, "the_struck_atom's_Bader_charge": 0.8, "mean_Bader_charges": {"Ga": 0.8, "P": -0.8}}, "direction": {"name": "random direction 5, along [0.27 −0.77 1], 48° from pointing at a bonded neighbour", "unit_vector": [0.209, -0.595, 0.777], "atoms_near_its_line": [{"element": "P", "ahead_Å": 0.53, "aside_Å": 2.31}, {"element": "P", "ahead_Å": 1.59, "aside_Å": 1.75}, {"element": "Ga", "ahead_Å": 3.75, "aside_Å": 0.95}, {"element": "P", "ahead_Å": 4.28, "aside_Å": 1.49}]}, "threshold_displacement_energy_in_r²SCAN": {"for_any_lasting_damage": {"eV": 12.5, "between_eV": [11.9, 13.1]}, "for_a_vacancy_and_an_interstitial": {"eV": 12.5, "between_eV": [11.9, 13.1]}, "about": "Each is the middle of the two kicks that it lies between. The second needs an empty site: one that is left over when as many sites as possible are each given an atom of their own, within 0.8 of their shortest bond, or 0.65 for an atom of another element that has a nearer site. The second is usually sought up to three times the first, or 153 eV. The first also counts switched bonds and swapped atoms, if they cost over 0.5 eV. Either counts damage among any of the crystal's elements, and not only the struck one."}, "kicks_tried_in_r²SCAN": [{"kick_eV": 6.91, "outcome": "no damage: the crystal healed", "farthest_move_of_the_struck_atom_Å": 2.2, "most_kinetic_energy_of_another_atom_eV": 1.4, "fs": 274, "steps": 62, "drift_in_energy_as_percent_of_the_kick": 0.5}, {"kick_eV": 8.29, "outcome": "no damage: the crystal healed", "farthest_move_of_the_struck_atom_Å": 2.47, "most_kinetic_energy_of_another_atom_eV": 1.7, "fs": 297, "steps": 69, "drift_in_energy_as_percent_of_the_kick": 0.6}, {"kick_eV": 9.95, "outcome": "no damage: the crystal healed", "farthest_move_of_the_struck_atom_Å": 2.78, "most_kinetic_energy_of_another_atom_eV": 2.2, "fs": 347, "steps": 83, "drift_in_energy_as_percent_of_the_kick": 0.9}, {"kick_eV": 11.9, "outcome": "no damage: the crystal healed", "farthest_move_of_the_struck_atom_Å": 3.26, "most_kinetic_energy_of_another_atom_eV": 2.7, "fs": 459, "steps": 113, "drift_in_energy_as_percent_of_the_kick": -0.5}, {"kick_eV": 13.1, "outcome": "damage (empty sites: 1 Ga; atoms between sites or sharing one: 1 Ga)", "farthest_move_of_the_struck_atom_Å": 4.71, "most_kinetic_energy_of_another_atom_eV": 1.1, "stored_energy_eV": 6.42, "fs": 524, "steps": 114, "drift_in_energy_as_percent_of_the_kick": -1.0}, {"kick_eV": 14.3, "outcome": "damage (empty sites: 1 Ga; atoms between sites or sharing one: 1 Ga)", "farthest_move_of_the_struck_atom_Å": 4.89, "most_kinetic_energy_of_another_atom_eV": 1.2, "stored_energy_eV": 6.42, "fs": 600, "steps": 130, "drift_in_energy_as_percent_of_the_kick": -1.1}], "course_of_the_weakest_damaging_kick_in_r²SCAN": {"kick_eV": 13.1, "columns": ["fs", "the struck atom's distance from its site, Å", "its kinetic energy, eV", "the cell's potential energy, eV"], "rows": [[6.77, 0.4, 12.36, 0.73], [8.69, 0.52, 11.94, 1.13], [12.65, 0.74, 10.94, 1.97], [18.93, 1.07, 9.5, 2.85], [25.66, 1.4, 8.36, 3.47], [40.69, 2.05, 5.68, 6.04], [60.68, 2.68, 2.45, 8.23], [90.62, 3.18, 0.91, 9.46], [132.36, 3.59, 0.24, 10.01], [194.98, 3.84, 0.05, 9.82], [294.11, 3.87, 0.03, 9.7], [434.98, 4.67, 0.11, 8.77]], "highest_potential_energy": {"eV": 10.13, "as_percent_of_the_kick": 77, "fs": 148.0, "the_struck_atom's_distance_from_its_site_Å": 3.68}, "most_kinetic_energy_of_another_atom": {"element": "P", "eV": 1.08, "fs": 28.0}, "closest_approaches_Å": {"Ga–Ga": 2.13, "Ga–P": 1.98, "P–P": 3.04}, "error_of_the_PAW_files_for_two_free_atoms_that_close_as_percent_of_the_kick": {"Ga–Ga": -0.1, "Ga–P": 0.5}}, "what_it_leaves_in_r²SCAN": {"kick_eV": 13.1, "the_struck_atom_ends": "between sites, 4.6 Å from its start", "empty_sites": [{"element": "Ga", "from_the_struck_atom's_site_Å": 0.0}], "atoms_out_of_place": 1, "those_atoms": [{"atom": "the struck Ga (number 0)", "moved_Å": 4.59, "nearest_site": "P", "from_that_site_Å": 2.32, "from_the_nearest_empty_site_or_its_periodic_image_Å": 4.59, "neighbours_Å": [["P", 2.36], ["P", 2.36], ["P", 2.36], ["P", 2.44], ["Ga", 2.91], ["Ga", 2.93], ["Ga", 2.93], ["Ga", 2.94]]}], "atoms_that_took_a_like_atom's_site": 0, "stored_energy_eV": 6.42, "stored_as_percent_of_the_kick": 49}, "energies_by_method": {"about": "Single points in VASP, without spin, on the r²SCAN structures from the kick of 13.1 eV, each less the perfect cell's energy in the same method. They show how far the methods agree on the energies behind the threshold, and aren't thresholds themselves.", "potential_energy_of_its_highest_frame": {"r²SCAN": {"eV": 10.13}, "PBEsol": {"eV": 8.99, "percent_over_r²SCAN": -11.2}, "RPBE": {"eV": 9.17, "percent_over_r²SCAN": -9.5}, "HSE06": {"eV": 10.23, "percent_over_r²SCAN": 1.0}, "with_other_settings": {"r²SCAN on four k-points": {"eV": 10.13, "percent_over_r²SCAN": 0.1}}, "the_methods_agree_on_its_sign": true}, "energy_stored_in_the_relaxed_damage": {"r²SCAN": {"eV": 6.42}, "PBEsol": {"eV": 5.56, "percent_over_r²SCAN": -13.4}, "RPBE": {"eV": 5.65, "percent_over_r²SCAN": -12.1}, "HSE06": {"eV": 6.54, "percent_over_r²SCAN": 1.8}, "with_other_settings": {"r²SCAN on four k-points": {"eV": 6.44, "percent_over_r²SCAN": 0.3}}, "the_methods_agree_on_its_sign": true}, "spin": "In r²SCAN, a start from parallel moments on the atoms around the damage finds no lower state with spin."}, "projectiles_from_r²SCAN's_threshold_for_any_damage": {"about": "The least energy with which each could hand a free atom of this element 12.5 eV, in one head-on collision. These aren't a real ion's thresholds: it loses energy on its way in and pushes on several atoms at once, but in a compound can hand on more by way of another element's atom.", "ions_eV": {"H": 222.0, "He": 60.9, "B": 26.9, "F": 18.6, "Ar": 13.5, "As": 12.5, "Xe": 13.8}, "electron_keV": 306.0}, "structures": {"about": "Lengths are in Å, positions are Cartesian, and atoms are counted from 0.", "primitive_cell": {"symbols": ["Ga", "P"], "cell": [[0.0, 2.7334, 2.7334], [2.7334, 0.0, 2.7334], [2.7334, 2.7334, 0.0]], "positions": [[5.4668, 5.4668, 5.4668], [1.3667, 1.3667, 1.3667]]}, "struck_atom_of_the_primitive_cell": 0, "supercell_in_primitive_vectors": [[-5, 2, 2], [-2, 5, -1], [2, 1, -5]], "struck_atom_of_the_supercell": {"number": 0, "starts_at": [19.134, -5.467, 2.733]}, "supercell_after_the_kick_of_13.1_eV": {"symbols": ["Ga", "P", "Ga", "P", "Ga", "P", "Ga", "P", "Ga", "P", "Ga", "P", "Ga", "P", "Ga", "P", "Ga", "P", "Ga", "P", "Ga", "P", "Ga", "P", "Ga", "P", "Ga", "P", "Ga", "P", "Ga", "P", "Ga", "P", "Ga", "P", "Ga", "P", "Ga", "P", "Ga", "P", "Ga", "P", "Ga", "P", "Ga", "P", "Ga", "P", "Ga", "P", "Ga", "P", "Ga", "P", "Ga", "P", "Ga", "P", "Ga", "P", "Ga", "P", "Ga", "P", "Ga", "P", "Ga", "P", "Ga", "P", "Ga", "P", "Ga", "P", "Ga", "P", "Ga", "P", "Ga", "P", "Ga", "P", "Ga", "P", "Ga", "P", "Ga", "P", "Ga", "P", "Ga", "P", "Ga", "P", "Ga", "P", "Ga", "P", "Ga", "P", "Ga", "P", "Ga", "P", "Ga", "P", "Ga", "P", "Ga", "P", "Ga", "P", "Ga", "P", "Ga", "P", "Ga", "P", "Ga", "P", "Ga", "P", "Ga", "P", "Ga", "P", "Ga", "P", "Ga", "P", "Ga", "P", "Ga", "P", "Ga", "P", "Ga", "P", "Ga", "P", "Ga", "P"], "cell": [[10.9336, -8.2002, -8.2002], [10.9336, -8.2002, 8.2002], [-10.9336, -8.2002, 8.2002]], "positions": [[21.78, -8.12, 5.39], [15.04, -9.55, -1.36], [18.86, -8.14, 5.41], [15.04, -12.28, 1.37], [19.12, -10.94, 8.21], [15.04, -15.03, 4.1], [21.83, -8.16, 8.32], [17.76, -12.3, 4.11], [19.14, -13.67, 10.93], [15.04, -17.77, 6.81], [13.74, -2.79, 0.06], [9.56, -6.84, -4.1], [13.7, -5.47, 2.74], [9.56, -9.57, -1.38], [16.47, -2.81, 2.66], [12.31, -6.84, -1.37], [13.66, -8.2, 5.47], [9.57, -12.28, 1.37], [16.44, -5.54, 5.39], [12.31, -9.55, 1.37], [13.64, -10.93, 8.2], [9.56, -15.03, 4.11], [16.36, -8.19, 8.2], [12.3, -12.29, 4.11], [19.02, -5.35, 8.26], [15.03, -9.55, 4.09], [13.72, -13.56, 10.82], [9.56, -17.75, 6.83], [16.4, -10.92, 10.93], [12.29, -15.03, 6.83], [19.13, -8.19, 10.96], [15.02, -12.3, 6.84], [13.79, -16.36, 13.63], [9.57, -20.5, 9.55], [10.94, -2.74, 2.75], [6.83, -6.84, -1.37], [8.2, -8.21, 5.47], [4.11, -12.31, 1.35], [10.93, -5.47, 5.46], [6.83, -9.57, 1.35], [13.69, -2.75, 5.45], [9.57, -6.84, 1.37], [8.13, -11.0, 8.27], [4.1, -15.04, 4.1], [10.91, -8.22, 8.21], [6.84, -12.3, 4.1], [13.66, -5.48, 8.19], [9.57, -9.56, 4.1], [16.41, -2.74, 8.18], [12.3, -6.83, 4.09], [10.86, -10.98, 11.01], [6.84, -15.02, 6.86], [13.65, -8.2, 10.94], [9.56, -12.3, 6.86], [16.4, -5.46, 10.94], [12.29, -9.56, 6.83], [10.88, -13.39, 13.61], [6.82, -17.71, 9.55], [13.67, -10.89, 13.67], [9.41, -14.87, 9.69], [5.49, -5.45, 5.46], [1.4, -9.6, 1.33], [8.21, -2.72, 5.47], [4.1, -6.84, 1.35], [10.94, 0.0, 5.47], [6.83, -4.1, 1.37], [5.49, -8.21, 8.2], [1.38, -12.33, 4.07], [8.19, -5.47, 8.19], [4.13, -9.58, 4.07], [10.93, -2.73, 8.16], [6.84, -6.83, 4.1], [8.2, -8.23, 10.93], [4.1, -12.3, 6.82], [10.92, -5.49, 10.92], [6.85, -9.57, 6.84], [13.68, -2.74, 10.91], [9.57, -6.84, 6.83], [8.28, -10.98, 13.59], [4.12, -15.02, 9.57], [10.94, -8.21, 13.67], [6.95, -12.42, 9.68], [13.67, -5.48, 13.67], [9.56, -9.59, 9.57], [10.93, -10.89, 16.4], [6.95, -14.87, 12.14], [5.48, 0.03, 5.49], [1.31, -4.08, 1.35], [8.2, 2.74, 5.5], [4.08, -1.37, 1.37], [2.75, -5.45, 8.21], [-1.4, -9.57, 4.06], [5.47, -2.71, 8.2], [1.37, -6.81, 4.07], [8.27, 0.08, 8.25], [4.1, -4.09, 4.11], [2.74, -8.21, 10.95], [-1.39, -12.32, 6.85], [5.46, -5.47, 10.93], [1.33, -9.52, 6.79], [8.09, -2.79, 10.82], [4.13, -6.81, 6.85], [10.88, 0.06, 10.66], [6.83, -4.09, 6.83], [5.49, -8.22, 13.64], [1.36, -12.3, 9.57], [8.19, -5.49, 13.66], [4.1, -9.55, 9.57], [10.9, -2.85, 13.63], [6.84, -6.83, 9.57], [8.21, -8.2, 16.39], [4.12, -12.3, 12.29], [10.94, -5.49, 16.4], [6.83, -9.59, 12.28], [8.19, -10.92, 19.14], [4.1, -15.02, 15.02], [5.49, 5.47, 5.48], [1.36, 1.36, 1.36], [2.75, 0.02, 8.22], [-1.52, -4.22, 3.94], [5.53, 2.8, 8.27], [1.35, -1.37, 4.09], [-0.01, -5.45, 10.96], [-4.13, -9.59, 6.86], [2.73, -2.72, 10.94], [-1.4, -6.8, 6.84], [5.51, 0.08, 11.01], [1.4, -4.06, 6.86], [2.72, -5.48, 13.67], [-1.39, -9.58, 9.59], [5.43, -2.73, 13.66], [1.38, -6.8, 9.59], [2.73, -8.2, 16.36], [-1.37, -12.3, 12.3], [5.47, -5.46, 16.38], [1.37, -9.57, 12.3], [5.49, -8.19, 19.12], [1.37, -12.31, 15.02], [0.0, 0.0, 10.94], [-4.11, -4.09, 6.78], [-0.02, -2.75, 13.69], [-4.11, -6.84, 9.57], [-0.08, -5.54, 16.44], [-4.11, -9.56, 12.31]]}}, "run_times": ["r²SCAN relaxation of the crystal's own cell in VASP (2 atoms): 31 s on 16 vCPUs (AMD EPYC).", "r²SCAN relaxation in VASP (144 atoms): 185 s on 32 vCPUs (AMD EPYC).", "a leg of a r²SCAN trajectory in VASP, 7 runs (144 atoms): 542 to 3,662 s each on 32 vCPUs (AMD EPYC, Intel Xeon).", "r²SCAN relaxation after a trajectory, in VASP, 2 runs (144 atoms): 315 to 498 s each on 32 vCPUs (AMD EPYC).", "single points in VASP (r²SCAN, PBEsol, RPBE), 3 runs (144 atoms): 94 to 119 s each on 32 vCPUs (AMD EPYC, Intel Xeon).", "single point in VASP (r²SCAN), 4 runs (144 atoms): 193 to 325 s each on 32 vCPUs (AMD EPYC, Intel Xeon).", "single points in VASP (r²SCAN, HSE06), 3 runs (144 atoms): 919 to 1,323 s each on 32 vCPUs (AMD EPYC, Intel Xeon).", "r²SCAN single point in VASP, with Bader's charges by critic2 (144 atoms): 121 s on 32 vCPUs (AMD EPYC)."]}